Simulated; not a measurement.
{"formula": "Fe4GaGe3", "space_group": "R3", "property": "Bader charges", "method": {"name": "r²SCAN, with Bader's analysis of the density", "program": "our DFT code", "known_error": "In our tests on over 100 crystals, our DFT code's and VASP's mean charges of an element differed by 0.01 e in the median, and by about 0.3 e at most, in perchlorates, where our DFT code's match a calculation with all the electrons."}, "notes": ["A Bader charge is not an oxidation state: in a salt it's usually smaller, and in an alloy it also counts how the atoms share the space.", "Our own script averages the atoms' charges, and gives any maximum of the density on a bond between two like atoms of a non-metal or metalloid to those atoms.", "Electrons between the atoms, as in an electride, count as an atom's unless the density has a maximum there.", "The remaining notes are on the crystal's structure and ground state.", "r²SCAN puts the magnetic metals Cr, Fe and Co too low in energy beside many of their compounds, so one that has been made can seem unstable, most of all where that element is among its competing phases.", "r²SCAN can give a metal moments that are too large, or that the real one lacks, and can choose the wrong order."], "structure": {"cell": {"a": 6.576, "c": 8.342}, "sites": [["Fe", "3a", 0, 0, 0], ["Fe", "9b", 0.0066, 0.2417, 0.4684], ["Ga", "3a", 0, 0, 0.706], ["Ge", "9b", 0.1006, 0.7128, 0.901]], "relaxed_in": "r²SCAN", "starting_structure": "a guess, made by putting other elements into another crystal's structure, and relaxing or resizing it with learned potentials"}, "values": {"mean_charges_e": {"Fe": 0.15, "Ga": 0.13, "Ge": -0.24}, "mean_basin_volumes_Å3": {"Fe": 11.6, "Ga": 13.2, "Ge": 14.8}}, "ground_state": {"method": "r²SCAN", "program": "our DFT code", "energy_above_hull_meV_per_atom": 143, "magnetic_order": "ferromagnetic"}, "run_times": {"this_property": ["Our DFT code, r²SCAN single point with Bader charges (8 atoms, 864 k-points, spin-polarised): 61 s on 16 vCPUs (AMD EPYC)."]}}